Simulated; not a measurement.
{"material": "amorphous Al₀.₆P₀.₄O₁.₉ on GaN", "family": "amorphous insulators on GaN and silicon carbide", "design": {"channel": "GaN", "host": "Al", "guest": "P", "share": 0.4, "nitrogen": 0}, "what": "one periodic stack of amorphous Al₀.₆P₀.₄O₁.₉ and GaN(0001), with two interfaces", "formula": "Al25Ga120H18N120O89P17", "method": "Quenched from the melt with the learned potential PET-MAD, and partly relaxed in r²SCAN with the channel's inner planes held. The barriers use this stack's line-up, HSE06 edges for the channel, and dielectric-dependent PBE0 edges for the vibrating glass. The channel is two mirrored halves, whose backs are capped with hydrogen and face each other across a gap.", "check_against_measurements": {"summary": "Barriers for holes were compared with 18 photoemission values from three groups, mostly of simple oxides on GaN. A change of insulator within one group's values was 0.63 eV off, against 1.03 eV for predicting no change, but among the metal oxides alone it was hardly better than predicting no change. Barriers for electrons failed the same check (1.6 eV off, no better than no change), and oxynitrides, the interface's own dipole and the other properties are unchecked.", "properties": {"barrier for holes": {"bar": "missed, with an error in a change of 0.63 eV, where 0.5 was allowed and predicting no change gives 1.03", "least_change_taken_as_resolved": "0.65 eV"}}, "failed": {"barrier for electrons": "an error in a change of 1.63 eV, against a bar of 0.50 and 1.60 for predicting no change"}}, "known_limit": "Against 12 measured cases on GaN and SiC, ten of this method's conduction edges were within about 0.8 eV, as often high as low. MgO's was about 3 eV too low, and that of an oxide of Al and Ti 1.5 eV too high. So a change in the barrier for electrons between insulators was no better than predicting none.", "caveats": ["By our own rule, a cell is partly crystallised if its cations' strongest Bragg peak is over half a perfect crystal's. Glassy ones have 0.15 to 0.4 of it, and some lie between.", "The hybrid's gaps of these glasses can miss those of real films by about 2 eV either way. Silica's is 9.9 eV against a measured 8.9 (Afanas'ev and Stesmans, 2000), and MgO's barriers on GaN are 2.3 eV for holes and 0.1 for electrons, against a measured 1.2 and 2.8 (Supardan and colleagues, 2019)."], "against_photoemission": "This very pair wasn't compared. In the check's Al₂O₃ on GaN, the insulator's conduction edge over the channel's valence edge is 0.13 eV above the median of 3 series of measurements (whose values span 0.8 eV), and the barrier for holes is within 0.1 eV of the median of 2 series of measurements (whose values span 0.8 eV). In the check's Al₀.₆₄Ti₀.₃₆O₁.₆₈ on GaN, the insulator's conduction edge over the channel's valence edge is 1.55 eV above one group's measured value, and the barrier for holes is 0.66 eV above one group's measured value. This design may miss by another amount.", "quench_ps": 13.8, "partly_crystallised": false, "strongest_bragg_peak_of_the_cations": 0.205, "barriers_ev": {"electrons": 3.271, "holes": 2.194}, "r2scan_gap_at_one_k_point_ev": 2.068, "largest_force_left_ev_angstrom": 0.109, "structure_from_learned_potential": {"lattice_angstrom": [[9.567, 5.524, 0.0], [-9.567, 5.524, 0.0], [0.0, 0.0, 48.396]], "sites_fractional": [["Ga", 0.0123, 0.5, 0.5792], ["Ga", 0.1681, 0.8384, 0.5775], ["Ga", 0.9973, 0.0012, 0.5773], ["Ga", 0.1598, 0.3416, 0.5823], ["Ga", 0.3271, 0.6637, 0.5825], ["Ga", 0.328, 0.1686, 0.5776], ["Ga", 0.4981, 0.4947, 0.5803], ["Ga", 0.6631, 0.8299, 0.5772], ["Ga", 0.5007, 0.9984, 0.5793], ["Ga", 0.6675, 0.3346, 0.5813], ["Ga", 0.8358, 0.6683, 0.5803], ["Ga", 0.8302, 0.1708, 0.58], ["N", 0.1695, 0.6742, 0.5656], ["N", 0.3368, 0.0054, 0.5663], ["N", 0.1616, 0.1727, 0.5662], ["N", 0.3335, 0.4996, 0.5683], ["N", 0.4948, 0.8294, 0.5656], ["N", 0.4997, 0.331, 0.5661], ["N", 0.6647, 0.6618, 0.5667], ["N", 0.8307, 0.0015, 0.5667], ["N", 0.6627, 0.1679, 0.5666], ["N", 0.8397, 0.5006, 0.5685], ["N", 0.0008, 0.8373, 0.5656], ["N", 0.9981, 0.3309, 0.5649], ["Ga", 0.1677, 0.6674, 0.5259], ["Ga", 0.3346, 0.0009, 0.5259], ["Ga", 0.1659, 0.1686, 0.526], ["Ga", 0.3331, 0.5, 0.5272], ["Ga", 0.4981, 0.8322, 0.526], ["Ga", 0.5006, 0.3333, 0.5261], ["Ga", 0.666, 0.6652, 0.5262], ["Ga", 0.833, 0.001, 0.526], ["Ga", 0.6661, 0.1672, 0.5264], ["Ga", 0.8345, 0.4997, 0.5271], ["Ga", 0.0, 0.8335, 0.5256], ["Ga", 0.0005, 0.3329, 0.5256], ["N", 0.0, 0.5, 0.5129], ["N", 0.1667, 0.8333, 0.5129], ["N", 0.0, 0.0, 0.5129], ["N", 0.1667, 0.3333, 0.5129], ["N", 0.3333, 0.6667, 0.5129], ["N", 0.3333, 0.1667, 0.5129], ["N", 0.5, 0.5, 0.5129], ["N", 0.6667, 0.8333, 0.5129], ["N", 0.5, 0.0, 0.5129], ["N", 0.6667, 0.3333, 0.5129], ["N", 0.8333, 0.6667, 0.5129], ["N", 0.8333, 0.1667, 0.5129], ["Ga", 0.0, 0.5, 0.4724], ["Ga", 0.1667, 0.8333, 0.4724], ["Ga", 0.0, 0.0, 0.4724], ["Ga", 0.1667, 0.3333, 0.4724], ["Ga", 0.3333, 0.6667, 0.4724], ["Ga", 0.3333, 0.1667, 0.4724], ["Ga", 0.5, 0.5, 0.4724], ["Ga", 0.6667, 0.8333, 0.4724], ["Ga", 0.5, 0.0, 0.4724], ["Ga", 0.6667, 0.3333, 0.4724], ["Ga", 0.8333, 0.6667, 0.4724], ["Ga", 0.8333, 0.1667, 0.4724], ["N", 0.1667, 0.6667, 0.4592], ["N", 0.3333, 1.0, 0.4592], ["N", 0.1667, 0.1667, 0.4592], ["N", 0.3333, 0.5, 0.4592], ["N", 0.5, 0.8333, 0.4592], ["N", 0.5, 0.3333, 0.4592], ["N", 0.6667, 0.6667, 0.4592], ["N", 0.8333, 1.0, 0.4592], ["N", 0.6667, 0.1667, 0.4592], ["N", 0.8333, 0.5, 0.4592], ["N", 0.0, 0.8333, 0.4592], ["N", 1.0, 0.3333, 0.4592], ["Ga", 0.1667, 0.6667, 0.4188], ["Ga", 0.3333, 1.0, 0.4188], ["Ga", 0.1667, 0.1667, 0.4188], ["Ga", 0.3333, 0.5, 0.4188], ["Ga", 0.5, 0.8333, 0.4188], ["Ga", 0.5, 0.3333, 0.4188], ["Ga", 0.6667, 0.6667, 0.4188], ["Ga", 0.8333, 1.0, 0.4188], ["Ga", 0.6667, 0.1667, 0.4188], ["Ga", 0.8333, 0.5, 0.4188], ["Ga", 0.0, 0.8333, 0.4188], ["Ga", 1.0, 0.3333, 0.4188], ["N", 0.0, 0.5, 0.4055], ["N", 0.1667, 0.8333, 0.4055], ["N", 0.0, 0.0, 0.4055], ["N", 0.1667, 0.3333, 0.4055], ["N", 0.3333, 0.6667, 0.4055], ["N", 0.3333, 0.1667, 0.4055], ["N", 0.5, 0.5, 0.4055], ["N", 0.6667, 0.8333, 0.4055], ["N", 0.5, 0.0, 0.4055], ["N", 0.6667, 0.3333, 0.4055], ["N", 0.8333, 0.6667, 0.4055], ["N", 0.8333, 0.1667, 0.4055], ["Ga", 0.0, 0.5, 0.3651], ["Ga", 0.1667, 0.8333, 0.3651], ["Ga", 0.0, 0.0, 0.3651], ["Ga", 0.1667, 0.3333, 0.3651], ["Ga", 0.3333, 0.6667, 0.3651], ["Ga", 0.3333, 0.1667, 0.3651], ["Ga", 0.5, 0.5, 0.3651], ["Ga", 0.6667, 0.8333, 0.3651], ["Ga", 0.5, 0.0, 0.3651], ["Ga", 0.6667, 0.3333, 0.3651], ["Ga", 0.8333, 0.6667, 0.3651], ["Ga", 0.8333, 0.1667, 0.3651], ["N", 0.1667, 0.6667, 0.3519], ["N", 0.3333, 1.0, 0.3519], ["N", 0.1667, 0.1667, 0.3519], ["N", 0.3333, 0.5, 0.3519], ["N", 0.5, 0.8333, 0.3519], ["N", 0.5, 0.3333, 0.3519], ["N", 0.6667, 0.6667, 0.3519], ["N", 0.8333, 1.0, 0.3519], ["N", 0.6667, 0.1667, 0.3519], ["N", 0.8333, 0.5, 0.3519], ["N", 0.0, 0.8333, 0.3519], ["N", 1.0, 0.3333, 0.3519], ["H", 0.3333, 1.0, 0.3308], ["H", 0.1667, 0.1667, 0.3308], ["H", 0.3333, 0.5, 0.3308], ["H", 0.5, 0.8333, 0.3308], ["H", 0.6667, 0.6667, 0.3308], ["H", 0.6667, 0.1667, 0.3308], ["H", 0.8333, 0.5, 0.3308], ["H", 0.0, 0.8333, 0.3308], ["H", 1.0, 0.3333, 0.3308], ["Ga", 0.0011, 0.5015, 0.0013], ["Ga", 0.1686, 0.8378, 1.0], ["Ga", 0.0024, 0.0011, 0.0003], ["Ga", 0.1742, 0.3385, 0.0002], ["Ga", 0.3294, 0.6588, 0.0034], ["Ga", 0.34, 0.1754, 0.0011], ["Ga", 0.5103, 0.5083, 0.9979], ["Ga", 0.6615, 0.8341, 0.0019], ["Ga", 0.4962, 0.9926, 0.003], ["Ga", 0.6647, 0.3259, 0.9991], ["Ga", 0.832, 0.6723, 0.9982], ["Ga", 0.8387, 0.1675, 0.0011], ["N", 0.1654, 0.67, 0.0136], ["N", 0.3331, 0.0045, 0.0136], ["N", 0.1709, 0.1701, 0.0134], ["N", 0.34, 0.4966, 0.0142], ["N", 0.4956, 0.8279, 0.0161], ["N", 0.5088, 0.3403, 0.0131], ["N", 0.6723, 0.673, 0.0139], ["N", 0.833, 0.9996, 0.0135], ["N", 0.6681, 0.1633, 0.0129], ["N", 0.829, 0.4998, 0.0111], ["N", 0.0006, 0.8328, 0.0128], ["N", 0.0045, 0.3361, 0.0136], ["Ga", 0.1665, 0.6676, 0.054], ["Ga", 0.3326, 0.0006, 0.0539], ["Ga", 0.1674, 0.1674, 0.0536], ["Ga", 0.3348, 0.4987, 0.054], ["Ga", 0.5, 0.8324, 0.0551], ["Ga", 0.5017, 0.3353, 0.0534], ["Ga", 0.6673, 0.667, 0.0536], ["Ga", 0.8332, 0.9996, 0.0538], ["Ga", 0.6673, 0.1668, 0.0538], ["Ga", 0.8319, 0.5004, 0.0528], ["Ga", 0.9996, 0.8329, 0.0533], ["Ga", 0.0012, 0.3337, 0.0539], ["N", 0.0, 0.5, 0.0669], ["N", 0.1667, 0.8333, 0.0669], ["N", 0.0, 0.0, 0.0669], ["N", 0.1667, 0.3333, 0.0669], ["N", 0.3333, 0.6667, 0.0669], ["N", 0.3333, 0.1667, 0.0669], ["N", 0.5, 0.5, 0.0669], ["N", 0.6667, 0.8333, 0.0669], ["N", 0.5, 0.0, 0.0669], ["N", 0.6667, 0.3333, 0.0669], ["N", 0.8333, 0.6667, 0.0669], ["N", 0.8333, 0.1667, 0.0669], ["Ga", 0.0, 0.5, 0.1073], ["Ga", 0.1667, 0.8333, 0.1073], ["Ga", 0.0, 0.0, 0.1073], ["Ga", 0.1667, 0.3333, 0.1073], ["Ga", 0.3333, 0.6667, 0.1073], ["Ga", 0.3333, 0.1667, 0.1073], ["Ga", 0.5, 0.5, 0.1073], ["Ga", 0.6667, 0.8333, 0.1073], ["Ga", 0.5, 0.0, 0.1073], ["Ga", 0.6667, 0.3333, 0.1073], ["Ga", 0.8333, 0.6667, 0.1073], ["Ga", 0.8333, 0.1667, 0.1073], ["N", 0.1667, 0.6667, 0.1206], ["N", 0.3333, 1.0, 0.1206], ["N", 0.1667, 0.1667, 0.1206], ["N", 0.3333, 0.5, 0.1206], ["N", 0.5, 0.8333, 0.1206], ["N", 0.5, 0.3333, 0.1206], ["N", 0.6667, 0.6667, 0.1206], ["N", 0.8333, 1.0, 0.1206], ["N", 0.6667, 0.1667, 0.1206], ["N", 0.8333, 0.5, 0.1206], ["N", 0.0, 0.8333, 0.1206], ["N", 1.0, 0.3333, 0.1206], ["Ga", 0.1667, 0.6667, 0.161], ["Ga", 0.3333, 1.0, 0.161], ["Ga", 0.1667, 0.1667, 0.161], ["Ga", 0.3333, 0.5, 0.161], ["Ga", 0.5, 0.8333, 0.161], ["Ga", 0.5, 0.3333, 0.161], ["Ga", 0.6667, 0.6667, 0.161], ["Ga", 0.8333, 1.0, 0.161], ["Ga", 0.6667, 0.1667, 0.161], ["Ga", 0.8333, 0.5, 0.161], ["Ga", 0.0, 0.8333, 0.161], ["Ga", 1.0, 0.3333, 0.161], ["N", 0.0, 0.5, 0.1742], ["N", 0.1667, 0.8333, 0.1742], ["N", 0.0, 0.0, 0.1742], ["N", 0.1667, 0.3333, 0.1742], ["N", 0.3333, 0.6667, 0.1742], ["N", 0.3333, 0.1667, 0.1742], ["N", 0.5, 0.5, 0.1742], ["N", 0.6667, 0.8333, 0.1742], ["N", 0.5, 0.0, 0.1742], ["N", 0.6667, 0.3333, 0.1742], ["N", 0.8333, 0.6667, 0.1742], ["N", 0.8333, 0.1667, 0.1742], ["Ga", 0.0, 0.5, 0.2147], ["Ga", 0.1667, 0.8333, 0.2147], ["Ga", 0.0, 0.0, 0.2147], ["Ga", 0.1667, 0.3333, 0.2147], ["Ga", 0.3333, 0.6667, 0.2147], ["Ga", 0.3333, 0.1667, 0.2147], ["Ga", 0.5, 0.5, 0.2147], ["Ga", 0.6667, 0.8333, 0.2147], ["Ga", 0.5, 0.0, 0.2147], ["Ga", 0.6667, 0.3333, 0.2147], ["Ga", 0.8333, 0.6667, 0.2147], ["Ga", 0.8333, 0.1667, 0.2147], ["N", 0.1667, 0.6667, 0.2279], ["N", 0.3333, 1.0, 0.2279], ["N", 0.1667, 0.1667, 0.2279], ["N", 0.3333, 0.5, 0.2279], ["N", 0.5, 0.8333, 0.2279], ["N", 0.5, 0.3333, 0.2279], ["N", 0.6667, 0.6667, 0.2279], ["N", 0.8333, 1.0, 0.2279], ["N", 0.6667, 0.1667, 0.2279], ["N", 0.8333, 0.5, 0.2279], ["N", 0.0, 0.8333, 0.2279], ["N", 1.0, 0.3333, 0.2279], ["H", 0.3333, 1.0, 0.249], ["H", 0.1667, 0.1667, 0.249], ["H", 0.3333, 0.5, 0.249], ["H", 0.5, 0.8333, 0.249], ["H", 0.6667, 0.6667, 0.249], ["H", 0.6667, 0.1667, 0.249], ["H", 0.8333, 0.5, 0.249], ["H", 0.0, 0.8333, 0.249], ["H", 1.0, 0.3333, 0.249], ["O", 0.5725, 0.873, 0.6592], ["O", 0.0892, 0.1311, 0.7844], ["O", 0.8819, 0.5977, 0.6845], ["O", 0.5523, 0.3592, 0.9229], ["Al", 0.3318, 0.9342, 0.9435], ["O", 0.8418, 0.2316, 0.6144], ["O", 0.0566, 0.8922, 0.9108], ["O", 0.2808, 0.7254, 0.8717], ["O", 0.1494, 0.5097, 0.6062], ["O", 0.8957, 0.3803, 0.7532], ["O", 0.5654, 0.8564, 0.885], ["P", 0.8636, 0.2834, 0.7286], ["Al", 0.8977, 0.6763, 0.7815], ["O", 0.4249, 0.0938, 0.9268], ["Al", 0.7285, 0.9926, 0.7416], ["O", 0.1633, 0.7008, 0.653], ["Al", 0.7558, 0.203, 0.9383], ["P", 0.5552, 0.3988, 0.6362], ["O", 0.5327, 0.3701, 0.8335], ["Al", 0.0188, 0.1722, 0.9506], ["O", 0.6375, 0.616, 0.7084], ["Al", 0.915, 0.8344, 0.6389], ["O", 0.9809, 0.2454, 0.7261], ["O", 0.9969, 0.5875, 0.7877], ["Al", 0.4464, 0.7732, 0.9502], ["O", 0.4855, 0.3374, 0.7358], ["O", 0.7328, 0.8316, 0.9166], ["O", 0.3949, 0.7214, 0.6206], ["O", 0.2246, 0.9189, 0.8731], ["O", 0.2665, 0.8262, 0.8261], ["O", 0.7998, 0.8091, 0.6663], ["O", 0.849, 0.7011, 0.6163], ["O", 0.1958, 0.8614, 0.6147], ["O", 0.9013, 0.039, 0.8198], ["O", 0.8437, 0.7269, 0.959], ["O", 0.8636, 0.3629, 0.9216], ["O", 0.047, 0.852, 0.7863], ["Al", 0.2665, 0.4893, 0.9369], ["P", 0.2072, 0.7864, 0.8554], ["O", 0.9788, 0.4956, 0.9641], ["O", 0.0895, 0.2257, 0.8659], ["P", 0.5583, 0.7237, 0.7762], ["O", 0.2932, 0.5554, 0.6653], ["O", 0.0105, 0.4236, 0.6561], ["Al", 0.1742, 0.03, 0.7826], ["O", 0.0265, 0.163, 0.9148], ["O", 0.423, 0.6388, 0.9216], ["O", 0.5763, 0.8398, 0.7544], ["O", 0.6347, 0.5197, 0.6555], ["P", 0.1495, 0.2343, 0.8946], ["P", 0.1221, 0.9687, 0.8844], ["O", 0.1676, 0.336, 0.9611], ["O", 0.014, 0.0263, 0.9637], ["O", 0.1408, 0.5783, 0.7024], ["O", 0.3188, 0.1583, 0.8092], ["P", 0.4961, 0.2387, 0.9412], ["P", 0.946, 0.1143, 0.7915], ["Al", 0.971, 0.5081, 0.6848], ["Al", 0.0026, 0.7809, 0.94], ["Al", 0.2785, 0.5026, 0.7941], ["Al", 0.9477, 0.06, 0.8536], ["P", 0.2758, 0.5748, 0.6961], ["O", 0.2688, 0.148, 0.6147], ["O", 0.6306, 0.2401, 0.9587], ["O", 0.1629, 0.8559, 0.9603], ["Al", 0.3296, 0.1259, 0.6699], ["O", 0.8681, 0.1016, 0.6644], ["O", 0.2211, 0.2235, 0.734], ["O", 0.4652, 0.2714, 0.6544], ["O", 0.5265, 0.6071, 0.7528], ["Al", 0.9313, 0.2472, 0.6439], ["O", 0.7269, 0.1446, 0.7335], ["O", 0.1687, 0.4327, 0.7651], ["O", 0.2154, 0.1286, 0.8924], ["O", 0.0591, 0.8523, 0.657], ["O", 0.1743, 0.1361, 0.6607], ["Al", 0.7457, 0.9351, 0.674], ["Al", 0.0102, 0.4259, 0.7819], ["Al", 0.1151, 0.6572, 0.8143], ["O", 0.8518, 0.3515, 0.7025], ["O", 0.3479, 0.3991, 0.8067], ["Al", 0.6198, 0.5177, 0.7399], ["O", 0.6583, 0.8447, 0.6151], ["P", 0.3455, 0.1993, 0.7329], ["O", 0.9836, 0.6292, 0.9233], ["O", 0.4449, 0.9238, 0.968], ["O", 0.1246, 0.507, 0.9229], ["O", 0.26, 0.3709, 0.9062], ["P", 0.4203, 0.3136, 0.8089], ["O", 0.9526, 0.2536, 0.7957], ["O", 0.3121, 0.9643, 0.66], ["O", 0.5587, 0.5491, 0.9621], ["O", 0.734, 0.3312, 0.815], ["O", 0.5486, 0.3689, 0.7875], ["O", 0.7811, 0.5977, 0.7549], ["P", 0.6723, 0.4206, 0.8122], ["O", 0.0071, 0.0035, 0.6198], ["P", 0.1836, 0.8441, 0.646], ["O", 0.3898, 0.22, 0.9641], ["P", 0.5362, 0.8558, 0.6285], ["O", 0.6168, 0.8152, 0.9642], ["Al", 0.1575, 0.3372, 0.7351], ["O", 0.8432, 0.0267, 0.769], ["O", 0.8655, 0.1807, 0.9624], ["Al", 0.7501, 0.6343, 0.6801], ["O", 0.356, 0.8202, 0.9235], ["O", 0.417, 0.673, 0.7906], ["O", 0.347, 0.1313, 0.7056], ["O", 0.3107, 0.0925, 0.7567], ["O", 0.7063, 0.8977, 0.7103], ["Al", 0.675, 0.7095, 0.9464], ["Al", 0.5649, 0.7235, 0.7198], ["O", 0.0555, 0.6767, 0.8496], ["P", 0.9894, 0.4994, 0.9323], ["O", 0.8153, 0.0088, 0.8777], ["Al", 0.3983, 0.7431, 0.8969], ["O", 0.7667, 0.5769, 0.8109], ["O", 0.0214, 0.9522, 0.862], ["O", 0.2716, 0.4508, 0.7109], ["O", 0.1495, 0.5191, 0.812], ["O", 0.4656, 0.437, 0.6172], ["O", 0.1131, 0.2592, 0.6231], ["O", 0.5277, 0.982, 0.6172], ["O", 0.6508, 0.3648, 0.6186], ["O", 0.4079, 0.7039, 0.7071], ["Al", 0.1766, 0.557, 0.6412], ["O", 0.7007, 0.0475, 0.9188], ["P", 0.1457, 0.1411, 0.6302], ["P", 0.7058, 0.9356, 0.8998], ["O", 0.3119, 0.6221, 0.9664], ["O", 0.678, 0.7592, 0.7941]]}, "structure_after_r2scan": {"lattice_angstrom": [[9.567, 5.524, 0.0], [-9.567, 5.524, 0.0], [0.0, 0.0, 48.396]], "sites_fractional": [["Ga", 0.0127, 0.5017, 0.5797], ["Ga", 0.1685, 0.8375, 0.5775], ["Ga", 0.9977, 0.0012, 0.577], ["Ga", 0.1622, 0.3353, 0.5804], ["Ga", 0.3235, 0.6625, 0.5833], ["Ga", 0.3297, 0.167, 0.5772], ["Ga", 0.498, 0.4955, 0.5808], ["Ga", 0.6635, 0.8308, 0.5775], ["Ga", 0.5017, 0.9979, 0.5793], ["Ga", 0.6662, 0.334, 0.5815], ["Ga", 0.8359, 0.6703, 0.5803], ["Ga", 0.8326, 0.173, 0.5803], ["N", 0.1697, 0.6744, 0.565], ["N", 0.3377, 0.0041, 0.5663], ["N", 0.1633, 0.169, 0.5652], ["N", 0.333, 0.5002, 0.5686], ["N", 0.4949, 0.8289, 0.5658], ["N", 0.4998, 0.3322, 0.5663], ["N", 0.6639, 0.6624, 0.5668], ["N", 0.8314, 0.0028, 0.5668], ["N", 0.6642, 0.1686, 0.5669], ["N", 0.8385, 0.5008, 0.569], ["N", 0.0019, 0.8376, 0.5655], ["N", 0.0005, 0.3327, 0.5651], ["Ga", 0.1679, 0.6675, 0.5257], ["Ga", 0.3347, 0.0005, 0.5259], ["Ga", 0.1662, 0.1678, 0.5255], ["Ga", 0.3334, 0.5008, 0.5273], ["Ga", 0.498, 0.8321, 0.5262], ["Ga", 0.5007, 0.3337, 0.5262], ["Ga", 0.6659, 0.6654, 0.5264], ["Ga", 0.8329, 0.0012, 0.5261], ["Ga", 0.6662, 0.1672, 0.5266], ["Ga", 0.8345, 0.4998, 0.5274], ["Ga", 0.0003, 0.8335, 0.5256], ["Ga", 0.0004, 0.3332, 0.5258], ["N", 0.0, 0.5, 0.5129], ["N", 0.1667, 0.8333, 0.5129], ["N", 0.0, 0.0, 0.5129], ["N", 0.1667, 0.3333, 0.5129], ["N", 0.3333, 0.6667, 0.5129], ["N", 0.3333, 0.1667, 0.5129], ["N", 0.5, 0.5, 0.5129], ["N", 0.6667, 0.8333, 0.5129], ["N", 0.5, 0.0, 0.5129], ["N", 0.6667, 0.3333, 0.5129], ["N", 0.8333, 0.6667, 0.5129], ["N", 0.8333, 0.1667, 0.5129], ["Ga", 0.0, 0.5, 0.4724], ["Ga", 0.1667, 0.8333, 0.4724], ["Ga", 0.0, 0.0, 0.4724], ["Ga", 0.1667, 0.3333, 0.4724], ["Ga", 0.3333, 0.6667, 0.4724], ["Ga", 0.3333, 0.1667, 0.4724], ["Ga", 0.5, 0.5, 0.4724], ["Ga", 0.6667, 0.8333, 0.4724], ["Ga", 0.5, 0.0, 0.4724], ["Ga", 0.6667, 0.3333, 0.4724], ["Ga", 0.8333, 0.6667, 0.4724], ["Ga", 0.8333, 0.1667, 0.4724], ["N", 0.1667, 0.6667, 0.4592], ["N", 0.3333, 1.0, 0.4592], ["N", 0.1667, 0.1667, 0.4592], ["N", 0.3333, 0.5, 0.4592], ["N", 0.5, 0.8333, 0.4592], ["N", 0.5, 0.3333, 0.4592], ["N", 0.6667, 0.6667, 0.4592], ["N", 0.8333, 1.0, 0.4592], ["N", 0.6667, 0.1667, 0.4592], ["N", 0.8333, 0.5, 0.4592], ["N", 0.0, 0.8333, 0.4592], ["N", 1.0, 0.3333, 0.4592], ["Ga", 0.1667, 0.6667, 0.4188], ["Ga", 0.3333, 1.0, 0.4188], ["Ga", 0.1667, 0.1667, 0.4188], ["Ga", 0.3333, 0.5, 0.4188], ["Ga", 0.5, 0.8333, 0.4188], ["Ga", 0.5, 0.3333, 0.4188], ["Ga", 0.6667, 0.6667, 0.4188], ["Ga", 0.8333, 1.0, 0.4188], ["Ga", 0.6667, 0.1667, 0.4188], ["Ga", 0.8333, 0.5, 0.4188], ["Ga", 0.0, 0.8333, 0.4188], ["Ga", 1.0, 0.3333, 0.4188], ["N", 0.0, 0.5, 0.4055], ["N", 0.1667, 0.8333, 0.4055], ["N", 0.0, 0.0, 0.4055], ["N", 0.1667, 0.3333, 0.4055], ["N", 0.3333, 0.6667, 0.4055], ["N", 0.3333, 0.1667, 0.4055], ["N", 0.5, 0.5, 0.4055], ["N", 0.6667, 0.8333, 0.4055], ["N", 0.5, 0.0, 0.4055], ["N", 0.6667, 0.3333, 0.4055], ["N", 0.8333, 0.6667, 0.4055], ["N", 0.8333, 0.1667, 0.4055], ["Ga", 0.0, 0.5, 0.3651], ["Ga", 0.1667, 0.8333, 0.3651], ["Ga", 0.0, 0.0, 0.3651], ["Ga", 0.1667, 0.3333, 0.3651], ["Ga", 0.3333, 0.6667, 0.3651], ["Ga", 0.3333, 0.1667, 0.3651], ["Ga", 0.5, 0.5, 0.3651], ["Ga", 0.6667, 0.8333, 0.3651], ["Ga", 0.5, 0.0, 0.3651], ["Ga", 0.6667, 0.3333, 0.3651], ["Ga", 0.8333, 0.6667, 0.3651], ["Ga", 0.8333, 0.1667, 0.3651], ["N", 0.1667, 0.6667, 0.3519], ["N", 0.3333, 1.0, 0.3519], ["N", 0.1667, 0.1667, 0.3519], ["N", 0.3333, 0.5, 0.3519], ["N", 0.5, 0.8333, 0.3519], ["N", 0.5, 0.3333, 0.3519], ["N", 0.6667, 0.6667, 0.3519], ["N", 0.8333, 1.0, 0.3519], ["N", 0.6667, 0.1667, 0.3519], ["N", 0.8333, 0.5, 0.3519], ["N", 0.0, 0.8333, 0.3519], ["N", 1.0, 0.3333, 0.3519], ["H", 0.3333, 1.0, 0.3308], ["H", 0.1667, 0.1667, 0.3308], ["H", 0.3333, 0.5, 0.3308], ["H", 0.5, 0.8333, 0.3308], ["H", 0.6667, 0.6667, 0.3308], ["H", 0.6667, 0.1667, 0.3308], ["H", 0.8333, 0.5, 0.3308], ["H", 0.0, 0.8333, 0.3308], ["H", 1.0, 0.3333, 0.3308], ["Ga", 0.9988, 0.4987, 0.001], ["Ga", 0.166, 0.8351, 0.9996], ["Ga", 0.0003, 0.9992, 0.0004], ["Ga", 0.1722, 0.3365, 0.0], ["Ga", 0.3278, 0.6571, 0.0028], ["Ga", 0.3377, 0.1735, 0.0007], ["Ga", 0.5079, 0.5057, 0.9976], ["Ga", 0.6592, 0.8322, 0.0013], ["Ga", 0.4936, 0.9899, 0.0023], ["Ga", 0.6625, 0.3238, 0.9988], ["Ga", 0.8303, 0.6703, 0.9981], ["Ga", 0.8362, 0.1657, 0.001], ["N", 0.1633, 0.6674, 0.0133], ["N", 0.3311, 0.0023, 0.0132], ["N", 0.1694, 0.1685, 0.0134], ["N", 0.3382, 0.4952, 0.014], ["N", 0.4938, 0.826, 0.0158], ["N", 0.5069, 0.3381, 0.013], ["N", 0.6703, 0.6711, 0.0136], ["N", 0.8305, 0.9976, 0.0135], ["N", 0.6654, 0.161, 0.0127], ["N", 0.8275, 0.4981, 0.0111], ["N", 0.999, 0.831, 0.0128], ["N", 0.0025, 0.3341, 0.0136], ["Ga", 0.1663, 0.6674, 0.0538], ["Ga", 0.3324, 0.0004, 0.0537], ["Ga", 0.1673, 0.1673, 0.0535], ["Ga", 0.3346, 0.4985, 0.0538], ["Ga", 0.4998, 0.8323, 0.0549], ["Ga", 0.5015, 0.3351, 0.0533], ["Ga", 0.6671, 0.6669, 0.0534], ["Ga", 0.8327, 0.9992, 0.0537], ["Ga", 0.6668, 0.1664, 0.0537], ["Ga", 0.8316, 0.5001, 0.0528], ["Ga", 0.9994, 0.8326, 0.0533], ["Ga", 0.001, 0.3335, 0.0538], ["N", 0.0, 0.5, 0.0669], ["N", 0.1667, 0.8333, 0.0669], ["N", 0.0, 0.0, 0.0669], ["N", 0.1667, 0.3333, 0.0669], ["N", 0.3333, 0.6667, 0.0669], ["N", 0.3333, 0.1667, 0.0669], ["N", 0.5, 0.5, 0.0669], ["N", 0.6667, 0.8333, 0.0669], ["N", 0.5, 0.0, 0.0669], ["N", 0.6667, 0.3333, 0.0669], ["N", 0.8333, 0.6667, 0.0669], ["N", 0.8333, 0.1667, 0.0669], ["Ga", 0.0, 0.5, 0.1073], ["Ga", 0.1667, 0.8333, 0.1073], ["Ga", 0.0, 0.0, 0.1073], ["Ga", 0.1667, 0.3333, 0.1073], ["Ga", 0.3333, 0.6667, 0.1073], ["Ga", 0.3333, 0.1667, 0.1073], ["Ga", 0.5, 0.5, 0.1073], ["Ga", 0.6667, 0.8333, 0.1073], ["Ga", 0.5, 0.0, 0.1073], ["Ga", 0.6667, 0.3333, 0.1073], ["Ga", 0.8333, 0.6667, 0.1073], ["Ga", 0.8333, 0.1667, 0.1073], ["N", 0.1667, 0.6667, 0.1206], ["N", 0.3333, 1.0, 0.1206], ["N", 0.1667, 0.1667, 0.1206], ["N", 0.3333, 0.5, 0.1206], ["N", 0.5, 0.8333, 0.1206], ["N", 0.5, 0.3333, 0.1206], ["N", 0.6667, 0.6667, 0.1206], ["N", 0.8333, 1.0, 0.1206], ["N", 0.6667, 0.1667, 0.1206], ["N", 0.8333, 0.5, 0.1206], ["N", 0.0, 0.8333, 0.1206], ["N", 1.0, 0.3333, 0.1206], ["Ga", 0.1667, 0.6667, 0.161], ["Ga", 0.3333, 1.0, 0.161], ["Ga", 0.1667, 0.1667, 0.161], ["Ga", 0.3333, 0.5, 0.161], ["Ga", 0.5, 0.8333, 0.161], ["Ga", 0.5, 0.3333, 0.161], ["Ga", 0.6667, 0.6667, 0.161], ["Ga", 0.8333, 1.0, 0.161], ["Ga", 0.6667, 0.1667, 0.161], ["Ga", 0.8333, 0.5, 0.161], ["Ga", 0.0, 0.8333, 0.161], ["Ga", 1.0, 0.3333, 0.161], ["N", 0.0, 0.5, 0.1742], ["N", 0.1667, 0.8333, 0.1742], ["N", 0.0, 0.0, 0.1742], ["N", 0.1667, 0.3333, 0.1742], ["N", 0.3333, 0.6667, 0.1742], ["N", 0.3333, 0.1667, 0.1742], ["N", 0.5, 0.5, 0.1742], ["N", 0.6667, 0.8333, 0.1742], ["N", 0.5, 0.0, 0.1742], ["N", 0.6667, 0.3333, 0.1742], ["N", 0.8333, 0.6667, 0.1742], ["N", 0.8333, 0.1667, 0.1742], ["Ga", 0.0, 0.5, 0.2147], ["Ga", 0.1667, 0.8333, 0.2147], ["Ga", 0.0, 0.0, 0.2147], ["Ga", 0.1667, 0.3333, 0.2147], ["Ga", 0.3333, 0.6667, 0.2147], ["Ga", 0.3333, 0.1667, 0.2147], ["Ga", 0.5, 0.5, 0.2147], ["Ga", 0.6667, 0.8333, 0.2147], ["Ga", 0.5, 0.0, 0.2147], ["Ga", 0.6667, 0.3333, 0.2147], ["Ga", 0.8333, 0.6667, 0.2147], ["Ga", 0.8333, 0.1667, 0.2147], ["N", 0.1667, 0.6667, 0.2279], ["N", 0.3333, 1.0, 0.2279], ["N", 0.1667, 0.1667, 0.2279], ["N", 0.3333, 0.5, 0.2279], ["N", 0.5, 0.8333, 0.2279], ["N", 0.5, 0.3333, 0.2279], ["N", 0.6667, 0.6667, 0.2279], ["N", 0.8333, 1.0, 0.2279], ["N", 0.6667, 0.1667, 0.2279], ["N", 0.8333, 0.5, 0.2279], ["N", 0.0, 0.8333, 0.2279], ["N", 1.0, 0.3333, 0.2279], ["H", 0.3333, 1.0, 0.249], ["H", 0.1667, 0.1667, 0.249], ["H", 0.3333, 0.5, 0.249], ["H", 0.5, 0.8333, 0.249], ["H", 0.6667, 0.6667, 0.249], ["H", 0.6667, 0.1667, 0.249], ["H", 0.8333, 0.5, 0.249], ["H", 0.0, 0.8333, 0.249], ["H", 1.0, 0.3333, 0.249], ["O", 0.5666, 0.8693, 0.6596], ["O", 0.0501, 0.0947, 0.7824], ["O", 0.8869, 0.6117, 0.6883], ["O", 0.5469, 0.3517, 0.9221], ["Al", 0.3251, 0.9271, 0.9431], ["O", 0.8455, 0.2371, 0.6148], ["O", 0.0454, 0.8825, 0.9109], ["O", 0.2642, 0.7124, 0.8711], ["O", 0.141, 0.5256, 0.608], ["O", 0.8836, 0.3687, 0.7562], ["O", 0.5562, 0.8486, 0.8844], ["P", 0.8542, 0.2776, 0.7309], ["Al", 0.7979, 0.5913, 0.7858], ["O", 0.4162, 0.0876, 0.9268], ["Al", 0.7169, 0.9864, 0.7434], ["O", 0.165, 0.7112, 0.6561], ["Al", 0.7471, 0.1935, 0.9381], ["P", 0.5567, 0.3982, 0.6373], ["O", 0.4606, 0.3369, 0.8398], ["Al", 0.013, 0.1682, 0.951], ["O", 0.6294, 0.6084, 0.7075], ["Al", 0.9133, 0.8473, 0.6384], ["O", 0.9726, 0.2411, 0.728], ["O", 0.9415, 0.5659, 0.7926], ["Al", 0.441, 0.7672, 0.9492], ["O", 0.4707, 0.3066, 0.7344], ["O", 0.7208, 0.8193, 0.9162], ["O", 0.3996, 0.7213, 0.6204], ["O", 0.221, 0.9158, 0.8745], ["O", 0.2792, 0.8444, 0.8272], ["O", 0.7982, 0.8156, 0.6668], ["O", 0.849, 0.7149, 0.6157], ["O", 0.1939, 0.8522, 0.615], ["O", 0.8903, 0.0466, 0.8224], ["O", 0.8378, 0.7187, 0.9588], ["O", 0.8557, 0.3521, 0.921], ["O", 0.0807, 0.8432, 0.7927], ["Al", 0.261, 0.4834, 0.9368], ["P", 0.2051, 0.7868, 0.854], ["O", 0.9675, 0.4825, 0.9639], ["O", 0.0872, 0.2233, 0.8669], ["P", 0.5713, 0.6895, 0.7753], ["O", 0.2775, 0.5517, 0.6656], ["O", 0.9905, 0.4295, 0.6583], ["Al", 0.1599, 0.0183, 0.786], ["O", 0.0199, 0.1595, 0.9153], ["O", 0.4132, 0.6327, 0.9206], ["O", 0.5867, 0.8131, 0.7562], ["O", 0.6544, 0.5212, 0.6549], ["P", 0.145, 0.2284, 0.8958], ["P", 0.116, 0.9614, 0.8849], ["O", 0.1628, 0.3315, 0.9612], ["O", 0.0083, 0.0221, 0.9638], ["O", 0.1356, 0.574, 0.7048], ["O", 0.252, 0.1352, 0.8152], ["P", 0.4899, 0.233, 0.9409], ["P", 0.9334, 0.1168, 0.7938], ["Al", 0.9655, 0.5133, 0.689], ["Al", 0.9955, 0.7703, 0.9396], ["Al", 0.2731, 0.5207, 0.7948], ["Al", 0.9436, 0.0583, 0.8557], ["P", 0.2663, 0.5654, 0.6968], ["O", 0.2734, 0.1435, 0.6144], ["O", 0.6238, 0.2331, 0.9583], ["O", 0.1559, 0.8468, 0.9598], ["Al", 0.3182, 0.1314, 0.671], ["O", 0.8464, 0.1063, 0.667], ["O", 0.2181, 0.2319, 0.7405], ["O", 0.4613, 0.2812, 0.6575], ["O", 0.5082, 0.5755, 0.7516], ["Al", 0.8931, 0.2518, 0.6481], ["O", 0.716, 0.1371, 0.7332], ["O", 0.1699, 0.4491, 0.7648], ["O", 0.2077, 0.1215, 0.8935], ["O", 0.0569, 0.8611, 0.6559], ["O", 0.172, 0.149, 0.6591], ["Al", 0.7356, 0.9348, 0.6754], ["Al", 0.0056, 0.4413, 0.7838], ["Al", 0.097, 0.7079, 0.8084], ["O", 0.8459, 0.3526, 0.7053], ["O", 0.2886, 0.3809, 0.8109], ["Al", 0.5926, 0.4842, 0.7356], ["O", 0.6634, 0.8513, 0.6155], ["P", 0.3207, 0.1815, 0.735], ["O", 0.975, 0.618, 0.9231], ["O", 0.4384, 0.9169, 0.9676], ["O", 0.1158, 0.4962, 0.9229], ["O", 0.2574, 0.3646, 0.907], ["P", 0.3532, 0.2899, 0.8145], ["O", 0.971, 0.2689, 0.7975], ["O", 0.3102, 0.9763, 0.6592], ["O", 0.5505, 0.5423, 0.9614], ["O", 0.6378, 0.2571, 0.8233], ["O", 0.4769, 0.324, 0.7934], ["O", 0.7344, 0.5244, 0.7544], ["P", 0.5915, 0.3576, 0.8193], ["O", 0.0091, 0.0159, 0.6188], ["P", 0.1824, 0.8503, 0.6463], ["O", 0.3842, 0.2175, 0.9637], ["P", 0.5367, 0.8558, 0.6285], ["O", 0.6109, 0.8084, 0.9638], ["Al", 0.1502, 0.3401, 0.737], ["O", 0.8098, 0.0373, 0.7741], ["O", 0.8589, 0.1751, 0.9623], ["Al", 0.754, 0.6413, 0.6803], ["O", 0.3502, 0.8156, 0.9228], ["O", 0.4535, 0.6525, 0.7957], ["O", 0.2978, 0.1114, 0.7068], ["O", 0.2896, 0.0767, 0.7587], ["O", 0.6955, 0.8931, 0.7115], ["Al", 0.6694, 0.7027, 0.9462], ["Al", 0.5598, 0.7149, 0.7202], ["O", 0.0523, 0.6947, 0.8467], ["P", 0.9804, 0.488, 0.9322], ["O", 0.8077, 0.0022, 0.8787], ["Al", 0.3865, 0.7358, 0.8958], ["O", 0.6947, 0.5117, 0.8165], ["O", 0.016, 0.9485, 0.8625], ["O", 0.257, 0.4351, 0.7096], ["O", 0.1564, 0.5742, 0.8055], ["O", 0.4747, 0.4448, 0.6183], ["O", 0.1386, 0.2763, 0.6187], ["O", 0.5285, 0.9824, 0.6173], ["O", 0.6372, 0.3459, 0.6194], ["O", 0.4008, 0.6912, 0.7081], ["Al", 0.1575, 0.5587, 0.643], ["O", 0.6887, 0.0355, 0.9194], ["P", 0.1536, 0.1524, 0.6282], ["P", 0.6947, 0.9255, 0.9], ["O", 0.3071, 0.6177, 0.9659], ["O", 0.7087, 0.7131, 0.7861]]}, "definitions": "The barrier for holes is the channel's valence edge less the insulator's, and that for electrons is the insulator's conduction edge less the channel's. By our own rule, the glass's valence edge passes over one filled level for every 20 anions, which in oxides usually puts it 0.2 to 0.7 eV under the highest, and with nitrogen can put it further. Its conduction edge passes over up to as many empty levels that are spread over fewer than ten atoms.", "run_times": ["r²SCAN and HSE06 on the channel's crystal (4 atoms): 11 s on 16 vCPUs (Intel Xeon).", "melt, quench and vibrations of the glass with PET-MAD, 6 runs (116 atoms): 2,844 to 3,034 s each on 4 vCPUs (AMD EPYC).", "r²SCAN relaxation of the glass in the DFT code, with no result: 338 s on 16 vCPUs (AMD EPYC).", "r²SCAN relaxation of the glass in the DFT code, 5 runs (116 atoms): 113 to 223 s each on 16 vCPUs (AMD EPYC).", "levels of the glass in the DFT code, once with HSE06 and twice with dielectric-dependent PBE0, 5 runs (116 atoms): 289 to 526 s each on 16 vCPUs (AMD EPYC, Intel Xeon).", "melt and quench of the insulator on the channel with PET-MAD, 10 runs (299 atoms): 737 to 2,264 s each on 16 vCPUs (AMD EPYC, Intel Xeon).", "r²SCAN relaxation of the stack in the DFT code, 10 runs (389 atoms): 384 to 886 s each on 16 vCPUs (AMD EPYC, Intel Xeon)."]}